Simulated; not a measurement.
{"formula": "CaAg2V4O12", "space_group": "P4/nbm", "property": "band gap", "method": {"name": "HSE06, without phonons or spin–orbit coupling, but for the values that name the coupling", "program": "dft", "known_error": "In our tests on 25 oxides of early transition metals to which it gave 2 to 4 eV, HSE06 missed the measured gap, mostly an edge of absorption, by 0.4 eV on average, and was usually too wide."}, "structure": {"origin_choice": 2, "cell": {"a": 10.337, "c": 4.972}, "sites": [["Ag", "4e", 0, 0, 0], ["Ca", "2a", 0.25, 0.25, 0], ["V", "8l", 0.5267, 0.25, 0.5], ["O", "8m", 0.1299, 0.8701, 0.353], ["O", "16n", 0.0606, 0.1815, 0.2596]], "relaxed_in": "r²SCAN", "starting_structure": "a calculated one from the Materials Project"}, "values": {"band_gap_eV": 3.12, "gap_type": "direct", "valence_top_at": "Z", "conduction_bottom_at": "Z", "least_direct_gap_eV": 3.12, "band_gap_with_spin_orbit_eV": 3.09}, "ground_state": {"method": "r²SCAN", "program": "dft", "energy_above_hull_meV_per_atom": 0, "band_gap_eV": 2.0, "magnetic_order": "none"}, "notes_on_the_results": {"notes": ["The gap with spin–orbit coupling is HSE06's, less the 0.03 eV that the coupling takes from the gap in r²SCAN on this structure."]}, "run_times": {"this_property": ["HSE06 single point with band energies (38 atoms, 45 k-points, bands at 8 k-points): 60 s on 32 vCPUs (AMD EPYC).", "r²SCAN+SOC single point with band energies (38 atoms, 24 k-points, with a search for the band edges over many further k-points): 34 s on 16 vCPUs (AMD EPYC).", "Together these used 41 vCPU-minutes.", "Of these, the runs added for a study of the band edges with spin–orbit coupling (methods run: r²SCAN+SOC) used 9.1 vCPU-minutes.", "A calculation may also rest on runs that weren't added for it."]}}